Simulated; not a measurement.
{"formula": "TiNiSn", "space_group": "F-43m", "property": "sound speeds, the Debye temperature, and rough estimates of the thermal conductivity", "method": {"name": "Christoffel's equation for sound, starting from the crystal as relaxed in PBE+D3", "program": "dft", "run_in": "PBE+D3", "by_quantity": ["Debye temperature, longitudinal speed of sound, transverse speed of sound: PBE+D3, from the elastic constants"], "in_general": "The elastic constants, from strained cells in the ground state's own method, give the speeds and the Debye temperature. Cahill's model gives the conductivity of a glass, and Slack's formula a rough one for the crystal, with no scattering calculated and the anharmonicity guessed from Poisson's ratio. In our test on 51 measured crystals, with r²SCAN's elastic constants, Slack's was typically off by a factor of 2.6, either way. The ground state's own program gives the stresses. Our own scripts fit the elastic constants to them, and apply the published formulas."}, "structure": {"cell": {"a": 5.88}, "sites": [["Ti", "4a", 0, 0, 0], ["Ni", "4c", 0.25, 0.25, 0.25], ["Sn", "4b", 0.5, 0.5, 0.5]], "relaxed_in": "PBE+D3", "starting_structure": "a calculated one from the Materials Project"}, "values": {"longitudinal_sound_speed_of_a_polycrystal_in_km/s": 5.65, "shear_sound_speed_of_a_polycrystal_in_km/s": 3.17, "Debye_mean_of_the_sound_speeds_in_km/s": 3.52, "highest_sound_speed_in_any_direction_in_km/s": 5.73, "lowest_sound_speed_in_any_direction_in_km/s": 3.09, "acoustic_impedance_of_a_polycrystal_in_MRayl": 41.6, "Debye_temperature_from_the_elastic_constants_in_K": 409, "least_lattice_thermal_conductivity_at_300_K_by_Cahill's_model_in_W/(m_K)": 0.9, "lattice_thermal_conductivity_at_300_K_by_Slack's_formula_in_W/(m_K)": 26.0}, "notes_on_the_results": {"notes": ["Sound, from the elastic constants by the DFT code's PBE+D3: in a polycrystal 5.65 km/s lengthwise and 3.17 in shear, from a bulk modulus of 136 GPa, a shear modulus of 73.9 GPa and a density of 7.36 g/cm³. Its acoustic impedance is 41.6 MRayl.", "The three waves' speeds in km/s are 5.73, 3.09 and 3.09 along a. Over all directions they range from 3.09 to 5.73.", "Debye temperature: 409 K, from a mean speed of 3.52 km/s, which is over the single crystal's directions and weights the slowest waves most.", "Cahill's model gives 0.90 W/(m K) at 300 K for the conductivity that its lattice would have as a glass, which is roughly the least that it could have.", "Slack's formula gives 26 W/(m K) at 300 K, for 3 atoms in the primitive cell and a Grüneisen parameter of 1.60, which is only guessed from Poisson's ratio, 0.27. No scattering of phonons was calculated."]}, "run_times": {"this_calculation": ["PBE+D3 relaxation in a fixed cell for the elastic constants, 2 runs (3 atoms, 18×18×18 k-mesh, 4 steps): 64 to 81 s each on 16 vCPUs (Intel Xeon)."]}}